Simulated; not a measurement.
{"formula": "TiNiZnIn", "space_group": "F-43m", "property": "relaxed structure and formation energy", "method": {"name": "r²SCAN", "program": "dft", "known_error": "On alloys and other crystals with few anions or none in our tests, it missed measured formation enthalpies by 0.05 eV per atom and volumes by 1.5% on average. Its competing phases and elements may have used any of our builds. Put on one zero, their energies agreed within 0.13 meV per atom in nine of ten, but about one magnetic run in fifty ended in another state."}, "notes": ["A learned potential took the relaxation's first steps, and DFT finished it. No distortion of lower symmetry was looked for, except any that an order of spins or orbitals brings, so the crystal may be unstable against one.", "The hull is built from a list of measured and predicted phases of these elements, in the same method. Most of those were relaxed by a learned potential and then loosely by DFT, which in a few left the potential's cell as it was.", "In our tests the cohesive energies of 22 transition metals missed by 0.4 eV per atom on average, and a compound carries its elements' errors in proportion.", "The states at the Fermi level are averaged over about 0.1 eV.", "Our list of phases has no other structure of this formula, so none was compared."], "values": {"formation_energy_eV_per_atom": -0.224, "energy_above_hull_meV_per_atom": 100, "cohesive_energy_eV_per_atom": 3.53, "band_gap_eV": 0.0, "states_at_fermi_level_per_eV_per_atom": 0.49, "unenhanced_sommerfeld_coefficient_mJ_per_K2_per_mol_of_atoms": 1.15, "density_g_per_cm3": 7.93, "volume_Å3_per_atom": 15.02, "magnetic_order": "none", "dimensions_of_bonding": 3, "is_polar": false, "nearest_neighbours_Å": {"Ni–In": 2.69, "Ti–Ni": 2.69, "Ti–Zn": 2.69}, "neighbours": {"Ti": "4 Ni at 2.69 Å, 4 Zn at 2.69 Å and 6 In at 3.11 Å", "Ni": "4 Ti at 2.69 Å, 4 In at 2.69 Å and 6 Zn at 3.11 Å", "Zn": "4 Ti at 2.69 Å, 4 In at 2.69 Å and 6 Ni at 3.11 Å", "In": "4 Ni at 2.69 Å, 4 Zn at 2.69 Å and 6 Ti at 3.11 Å"}, "lowest_mixture_of_other_formulas": [{"formula": "TiNi2Zn", "space_group": "Fm-3m", "share_of_atoms": 0.461, "formation_energy_eV_per_atom": -0.41, "structure_is_from": "the Materials Project"}, {"formula": "Ti2In5", "space_group": "P4/mbm", "share_of_atoms": 0.35, "formation_energy_eV_per_atom": -0.251, "structure_is_from": "the Materials Project"}, {"formula": "TiZn2", "space_group": "P6_3/mmc", "share_of_atoms": 0.104, "formation_energy_eV_per_atom": -0.29, "structure_is_from": "the Materials Project"}, {"formula": "Ni16Zn53", "space_group": "Cmce", "share_of_atoms": 0.085, "formation_energy_eV_per_atom": -0.201, "structure_is_from": "the Materials Project"}], "energy_above_that_mixture_meV_per_atom": 100}, "structure": {"cell": {"a": 6.217}, "sites": [["Ti", "4a", 0, 0, 0], ["Ni", "4c", 0.25, 0.25, 0.25], ["Zn", "4d", 0.75, 0.75, 0.75], ["In", "4b", 0.5, 0.5, 0.5]], "relaxed_in": "r²SCAN", "before_relaxation": {"source": "a calculated one from the Open Quantum Materials Database", "space_group": "F-43m", "cell": {"a": 6.265}, "sites": [["Ti", "4a", 0, 0, 0], ["Ni", "4c", 0.25, 0.25, 0.25], ["Zn", "4d", 0.75, 0.75, 0.75], ["In", "4b", 0.5, 0.5, 0.5]]}}, "notes_on_the_results": {"notes": ["The formation energy is relative to ω-Ti (lower in r²SCAN than its usual form), ferromagnetic fcc Ni, hcp Zn and tetragonal In.", "No lower state came from starting with parallel or opposed spins."]}, "run_times": {"relaxation_and_ground_state": ["The learned potential PET-OMat, first guess at the structure, which DFT may not use (4 atoms): 9 s on 4 vCPUs (AMD EPYC).", "r²SCAN single point, 7 runs: from 7 s (4 atoms, 5×5×5 k-mesh, spin-polarised) to 26 s (8 atoms, 256 k-points, spin-polarised, light settings) on 4 vCPUs (Intel Xeon), summing to 92 s.", "r²SCAN relaxation, 2 runs (4 atoms, 4 steps): 11 s (9×9×9 k-mesh) and 24 s (15×15×15 k-mesh) on 4 vCPUs (Intel Xeon).", "r²SCAN single point with band energies (4 atoms, 9×9×9 k-mesh, bands at 132 k-points): 14 s on 4 vCPUs (Intel Xeon).", "Together these used 10 vCPU-minutes."]}}